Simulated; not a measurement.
{"formula": "Pb3FeF9·H2O", "space_group": "P-1", "property": "magnetic ground state among collinear orders", "method": {"name": "r²SCAN+U (U = 2.5 eV on Fe)", "program": "dft", "known_error": "On oxides and halides with a U in our tests, it told rightly whether a magnet has a net moment or is an antiferromagnet in 158 of 184, missed measured ordered moments by 0.3 μB on average, and gave an order to 10 of 11 that really have none. Its competing phases and elements may have used one too. Put on one zero, their energies agreed within 0.13 meV per atom in nine of ten, but about one magnetic run in fifty ended in another state."}, "notes": ["The moments are spins alone, and a site's is that within a sphere whose radius is about 0.4 of its atom's shortest bond.", "A label such as F2 counts that element's sites, in the structure's order.", "The values with spin–orbit coupling rest on a further run, with no atom moved and the spins started along c. All the others leave it out.", "In our tests on five chlorides and bromides, the gap in r²SCAN with a U was up to 1.5 eV too narrow. We have tested no fluoride, whose gap may be several eV too narrow."], "caution": "Some of these results are doubtful; see the notes after them.", "structure": {"cell": {"a": 5.738, "b": 5.906, "c": 12.831, "alpha": 98.15, "beta": 95.46, "gamma": 90.72}, "sites": [["Pb", "2i", 0.1959, 0.3894, 0.1385], ["Pb", "2i", 0.2103, 0.9913, 0.3865], ["Pb", "2i", 0.2984, 0.5488, 0.6166], ["Fe", "2i", 0.2895, 0.1123, 0.8115], ["O", "2i", 0.164, 0.7267, 0.0136], ["H", "2i", 0.1226, 0.8491, 0.0678], ["H", "2i", 0.3256, 0.7588, 1.0017], ["F", "2i", -0.0126, 0.7415, 0.4928], ["F", "2i", 0.0181, 0.0199, 0.1712], ["F", "2i", 0.1046, 0.3741, 0.7746], ["F", "2i", 0.2694, 0.3616, 0.3287], ["F", "2i", 0.2312, 0.9837, 0.6604], ["F", "2i", 0.353, 0.2338, 0.9567], ["F", "2i", 0.4427, 0.7315, 0.2302], ["F", "2i", 0.4378, 0.8292, 0.828], ["F", "2i", 0.4937, 0.7466, 0.491]], "relaxed_in": "r²SCAN+U (U = 2.5 eV on Fe)", "starting_structure": "a measured one from the Crystallography Open Database"}, "values": {"magnetic_order": "antiferromagnetic", "kind_of_order_is_decided_in_this_method": true, "net_moment_μB_per_formula_unit": 0.0, "site_moments_μB": {"Fe": [4.04, -4.04], "F2": [0.07, -0.07], "F3": [0.07, -0.07], "F5": [0.08, -0.08], "F6": [0.11, -0.11], "F7": [0.09, -0.09], "F8": [0.1, -0.1]}, "with_spin_orbit": {"sizes_of_spin_moments_μB": {"Fe": 4.04}}, "without_it_on_the_same_k_points": {"sizes_of_spin_moments_μB": {"Fe": 4.04}}, "list_of_orders": [{"order": "the ground state's order (spins opposed in none of the Fe–Fe pairs at 5.54 Å, none at 5.74 Å, all at 5.91 Å and none at 8.28 Å)", "energy_meV_per_magnetic_atom": -1.4}, {"order": "spins opposed in none of the Fe–Fe pairs at 5.54 Å, none at 5.74 Å, all at 5.91 Å and all at 8.28 Å", "energy_meV_per_magnetic_atom": -1.4}, {"order": "spins opposed in none of the Fe–Fe pairs at 5.54 Å, all at 5.74 Å, none at 5.91 Å and none at 8.28 Å", "energy_meV_per_magnetic_atom": -1.2}, {"order": "spins opposed in none of the Fe–Fe pairs at 5.54 Å, all at 5.74 Å, none at 5.91 Å and all at 8.28 Å", "energy_meV_per_magnetic_atom": -1.2}, {"order": "spins opposed in all of the Fe–Fe pairs at 5.54 Å, none at 5.74 Å, none at 5.91 Å and none at 8.28 Å", "energy_meV_per_magnetic_atom": -0.8}, {"order": "parallel spins", "energy_meV_per_magnetic_atom": 0}]}, "ground_state": {"method": "r²SCAN+U", "program": "dft", "energy_above_hull_meV_per_atom": 0}, "notes_on_the_results": {"notes": ["By their coarse meshes of k-points, the list's energies can be several meV off.", "Spins are parallel out to 5.74 Å, and opposed in all of the Fe–Fe pairs at 5.91 Å and in none at 6.40 Å. The spins form (012) layers 1.9 to 2.1 Å apart, two up and two down.", "This is the lowest state found from 17 collinear starts. The list's distances and energies, per Fe, are from rougher runs with fewer k-points, on the structure relaxed from parallel spins. With the full k-points, and relaxed only where that promised a gain, this state lies 1.4 meV per Fe below parallel spins. Relaxing this order promised next to no gain, so its structure is the one to which the parallel start relaxed. The list leaves out further states, from −0.8 up."]}}